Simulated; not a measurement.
{"material": "bilayer AgTe", "family": "van der Waals bilayers", "design": {"layer": "AgTe"}, "joint": "bilayer AgTe", "method": "Two layers in vacuum, at 0 K, with their atoms and lattice relaxed in r²SCAN+rVV10 (PAW, 500 eV, and 700 eV for the lattice). They are also pressed up to 1.2 Å closer and relaxed again, and the lower minimum is kept. Stiffnesses are those between the layers' centres of mass, with each plane of atoms free to move as a whole, and that for shear is the mean of two directions. The parted layers keep the joint's lattice. Where a crystal has two unlike gaps that alternate, only one is calculated. Band gaps are found on a k-mesh, where any spin–orbit shift is r²SCAN's, and any shift to HSE06 is interpolated from a mesh that may be coarser. Energies and forces have no spin–orbit coupling or dipole correction. No other stacking, magnetic order or charge-density wave is sought.", "check_against_measurements": {"summary": "Against the shear modes of few-layer graphene, hBN and 18 stacks of chalcogenides, measured by Raman scattering or pump and probe, the mean shear stiffness was 38% off in a change between two of them, and it met the check's bar only without Bi₂Te₃ (Zhao et al., 2014), which had been set aside beforehand. It was too low in every case, and by 26 to 62% in the tellurides, among them MnBi₂Te₄ (Bartram et al., 2022), the only magnet or ternary, and one crystal's softer direction was threefold off (Froehlicher et al., 2017). Against breathing modes the normal stiffness was too low in 17 of 20 crystals, and most of its error is from Bi₂Te₃ and MnBi₂Te₄, whose measurements others contradict. The gap was 0.15 Å wider on average than 26 bulk crystals' (Crystallography Open Database), or 0.08 Å without the four whose outermost atoms are pnictogens. The work of separation missed its bar, and at 0.19 J/m² off in a change did no better than predicting none.", "properties": {"shear stiffness": {"bar": "met", "least_change_taken_as_resolved": "40%"}, "normal stiffness": {"bar": "missed, with an error in a change of 76% on all 20 crystals, against a bar of 28%, and 104% for predicting no change", "least_change_taken_as_resolved": "80%"}, "gap between the layers": {"bar": "missed, with an error in a change of 0.33 Å, against a bar of 0.15, and 0.64 for predicting no change", "least_change_taken_as_resolved": "0.35 Å"}}, "failed": {"work of separation": "an error in a change of 0.19 J/m², against a bar of 0.10 and 0.19 for predicting no change"}}, "start": "The layers began as they lie in a library's structure of the crystal, which a learned potential had relaxed. The library doesn't list that structure as measured. Their gap began at 3.78 Å. Once relaxed, they were pressed 1.2 Å closer and relaxed again, which led to the same energy, within 0.002 J/m².", "spins": "The calculation has no spin polarisation.", "k_mesh": [17, 12], "values": {"normal_stiffness_GPa_per_nm": 50.5, "breathing_mode_per_cm": 22.5, "breathing_mode_share_of_rigid_motion": 1.0, "shear_stiffness_GPa_per_nm": 20.4, "shear_modes_per_cm": [10.0, 17.5], "gap_between_outermost_nuclei_angstrom": 3.031, "nearest_atoms": "Te–Te", "nearest_distance_angstrom": 4.08, "work_of_separation_J_per_m2": 0.375, "rigid_pull_angstrom_and_J_per_m2": [[-0.369, 0.0474], [-0.189, 0.0112], [-0.009, 0.0], [0.171, 0.0072], [0.351, 0.0263], [0.531, 0.0523], [0.711, 0.0813], [0.891, 0.1109], [1.071, 0.1394]], "one_layer_as_it_lies_in_the_joint": {"method": "r²SCAN+rVV10 without spin–orbit coupling", "band_gap_eV": 0}, "bilayer": {"method": "r²SCAN+rVV10 without spin–orbit coupling", "band_gap_eV": 0}}, "structure_before_relaxing": {"lattice_angstrom": [[3.2069, 0.0, 0.0], [0.0, 4.5449, 0.0], [0.0, 0.0, 27.0]], "symbols": ["Ag", "Ag", "Te", "Te", "Ag", "Ag", "Te", "Te"], "positions_angstrom": [[0.0, 2.272, 9.026], [1.603, 0.0, 9.908], [1.603, 2.272, 11.608], [0.0, 0.0, 7.325], [0.0, 2.272, 17.092], [1.603, 0.0, 17.974], [1.603, 2.272, 19.675], [0.0, 0.0, 15.392]], "layer": [0, 0, 0, 0, 1, 1, 1, 1]}, "structure": {"lattice_angstrom": [[3.1189, 0.0, 0.0], [0.0, 4.4747, 0.0], [0.0, 0.0, 25.92]], "symbols": ["Ag", "Ag", "Te", "Te", "Ag", "Ag", "Te", "Te"], "positions_angstrom": [[0.0, 2.237, 8.775], [1.559, 0.0, 9.768], [1.559, 2.237, 11.449], [0.0, 0.0, 7.088], [0.0, 2.237, 16.161], [1.559, 0.0, 17.154], [1.559, 2.237, 18.841], [0.0, 0.0, 14.48]], "layer": [0, 0, 0, 0, 1, 1, 1, 1]}, "run_times": ["r²SCAN+rVV10 relaxation of the lattice in the DFT code, 2 runs (8 atoms): 85 to 101 s each on 16 vCPUs (AMD EPYC).", "r²SCAN+rVV10 relaxation (8 atoms): 11 s on 16 vCPUs (AMD EPYC).", "r²SCAN+rVV10 relaxation, 2 runs (4 atoms): 98 s each on 4 vCPUs (AMD EPYC).", "r²SCAN+rVV10 single points, 6 runs (8 atoms): 59 to 262 s each on 16 vCPUs (AMD EPYC).", "r²SCAN+rVV10 band edges, 2 runs (4 to 8 atoms): 9 to 14 s each on 16 vCPUs (AMD EPYC)."]}